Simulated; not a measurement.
{"formula": "K4GdNp3O12", "space_group": "C2/m", "property": "Mössbauer parameters", "of": {"nucleus": "155Gd"}, "method": {"name": "r²SCAN", "program": "dft", "known_error": "In our tests its isomer shifts missed 17 measured ones by 0.02 mm/s on average, of a range of 0.7."}, "notes": ["The parameters are for atoms at rest. Velocities are for the γ ray of 86.5 keV. They are calculated without the U, on the structure and in the magnetic order that r²SCAN+U gave. The coupling is eQVzz, for the ground level's tabulated quadrupole moment Q of +1270 mb (Stone, IAEA, INDC(NDS)-0833, 2021).", "The isomer shift is against a source in SmPd₃, from the density at the nucleus by a straight line that is fitted to the measured shifts of 17 sites. Thirteen of those sites are in closely related silicides, and none is in an oxide. In our tests on three metals, Vzz was 0.4 to 1.6 times the measured one.", "Spin–orbit coupling is left out, which can move the gradients at and beside Gd and Np. In our tests it moved some heavy elements' by next to nothing, and Bi's in Bi₂Se₃ by over half.", "The gradients are those of the magnetic state, whose order, uneven filling of the orbitals or slight distortion can give a site a gradient or an asymmetry that the structure's symmetry forbids.", "The remaining notes are on the crystal's structure and ground state.", "One compound that might be among its lowest competing phases, GdNp₅O₁₂ (structure by analogy, space group C2/m, with 18 atoms in its primitive cell), went uncalculated, so the energy above the hull may be too low.", "The ground state's moments on neptunium are the spins alone, without the orbital moments that spin–orbit coupling brings. The real moments on neptunium, and their order, may be quite different, or they may vanish.", "With spin–orbit coupling a gap in r²SCAN+U is usually too narrow, so it needn't be nearer the real one than the gap without.", "r²SCAN+U can choose the wrong magnetic order, or give one to a crystal that really has none.", "With a U, an order of the f orbitals can distort a crystal far more than it really does."], "caution": "The crystal's structure or ground state is in some doubt; see the notes after the results.", "structure": {"cell": {"a": 12.087, "b": 8.583, "c": 8.553, "beta": 134.83}, "sites": [["K", "4e", 0.25, 0.25, 0], ["K", "4f", 0.25, 0.25, 0.5], ["Gd", "2a", 0, 0, 0], ["Np", "2b", 0, 0.5, 0], ["Np", "2c", 0, 0, 0.5], ["Np", "2d", 0, 0.5, 0.5], ["O", "4g", 0, 0.2665, 0], ["O", "4h", 0, 0.2611, 0.5], ["O", "4i", 0.0028, 0, 0.2715], ["O", "4i", 0.2589, 0, 0.7659], ["O", "4i", 0.2661, 0, 0.2619], ["O", "4i", 0.4941, 0, 0.7453]], "relaxed_in": "r²SCAN+U (U = 1 eV on Np)", "starting_structure": "a guess, made by putting other elements into another crystal's structure, and relaxing or resizing it with learned potentials"}, "values": {"sites": {"Gd": {"isomer_shift_mm_per_s": 0.5, "quadrupole_coupling_mm_per_s": 1.08, "Vzz_1e21_V_per_m2": 2.45, "asymmetry": 0.45, "Vzz_axis": "along c (towards a neighbouring O)"}}}, "ground_state": {"method": "r²SCAN+U", "program": "dft", "energy_above_hull_meV_per_atom": 1, "magnetic_order": "ferrimagnetic", "kind_of_order_is_decided_in_this_method": false}, "notes_on_the_results": {"notes": ["No hyperfine field is given, since in our tests at Eu and Gd its contact part was 3 to 8 times the whole measured field.", "The remaining notes are on the crystal's structure and ground state.", "The crystal's relaxation began in space group Im-3m with 20 atoms in the primitive cell, and didn't keep that symmetry.", "The magnetic order is undecided, since the lowest states are too close to rank with confidence.", "The electrons with a U may settle in several states, and this is the lowest that a search found in this cell."]}, "run_times": {"this_property": ["r²SCAN single point (20 atoms, 3×3×3 k-mesh, spin-polarised): 2.3 min on 4 vCPUs (Intel Xeon).", "r²SCAN single point (20 atoms, 108 k-points, spin-polarised): 1.8 min on 16 vCPUs (Intel Xeon).", "r²SCAN single point with electric field gradients (20 atoms, 108 k-points, spin-polarised): 64 s on 16 vCPUs (Intel Xeon).", "Together these used 54 vCPU-minutes."]}}